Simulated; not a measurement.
{"formula": "CoRuAsO6", "space_group": "P-31c", "property": "magnetic ground state among collinear orders", "method": {"name": "r²SCAN+U (U = 2.3 eV on Co)", "program": "dft", "known_error": "On oxides and halides with a U in our tests, it told rightly whether a magnet has a net moment or is an antiferromagnet in 158 of 184, missed measured ordered moments by 0.3 μB on average, and gave an order to 10 of 11 that really have none. Its competing phases and elements may have used any of our builds. Put on one zero, their energies agreed within 0.13 meV per atom in nine of ten, but about one magnetic run in fifty ended in another state."}, "notes": ["The moments are spins alone, and a site's is that within a sphere whose radius is about 0.4 of its atom's shortest bond. That holds only a third to three quarters of a 4d or 5d ion's spin."], "caution": "Some of these results are doubtful; see the notes after them.", "values": {"magnetic_order": "antiferromagnetic", "kind_of_order_is_decided_in_this_method": false, "net_moment_μB_per_formula_unit": 0.0, "site_moments_μB": {"Co": [2.64, -2.64], "Ru": [1.45, -1.45], "O": [0.11, -0.11, 0.07, -0.07]}, "list_of_orders": [{"order": "the ground state's order (spins opposed in 2/3 of the Co–Ru pairs at 3.61 Å and 2/3 of the Ru–Ru pairs at 5.26 Å)", "energy_meV_per_magnetic_atom": -64}, {"order": "spins opposed in half of the Co–Ru pairs at 3.61 Å and 2/3 of the Ru–Ru pairs at 5.26 Å", "energy_meV_per_magnetic_atom": -56}, {"order": "spins opposed in half of the Co–Ru pairs at 3.61 Å and 1/3 of the Ru–Ru pairs at 5.26 Å", "energy_meV_per_magnetic_atom": -56}, {"order": "Co opposed to Ru (spins opposed in all of the Co–Ru pairs at 3.61 Å and none of the Ru–Ru pairs at 5.26 Å)", "energy_meV_per_magnetic_atom": -47}, {"order": "parallel spins", "energy_meV_per_magnetic_atom": 0}]}, "structure": {"cell": {"a": 4.949, "c": 8.8}, "sites": [["Co", "2b", 0, 0, 0], ["Ru", "2c", "1/3", "2/3", 0.25], ["As", "2d", "2/3", "1/3", 0.25], ["O", "12i", 0.0163, 0.3642, 0.6349]], "relaxed_in": "r²SCAN+U (U = 2.3 eV on Co)", "starting_structure": "a calculated one from the Alexandria database"}, "ground_state": {"method": "r²SCAN+U", "program": "dft", "energy_above_hull_meV_per_atom": 32}, "notes_on_the_results": {"notes": ["By their coarse meshes of k-points, the list's energies can be several meV off.", "The magnetic order is undecided, since the states that were compared may fill their orbitals differently. The values are for the one that ends lowest. Spins are opposed in 2/3 of the Co–Ru pairs at 3.61 Å and in none of the Co–Co pairs at 4.40 Å. The spins form alternating (110) layers, 2.5 Å apart.", "This is the lowest state found from ten collinear starts. The list's distances and energies, per Co or Ru atom, are from rougher runs with fewer k-points, on the structure relaxed from parallel spins. With the two compared states relaxed and with the full k-points, this state lies 65 meV per Co or Ru atom below parallel spins. The list leaves out further states, from −50 up.", "This order drops a symmetry axis through the Co ions, whose partly filled d level can then take a filling of its orbitals that parallel spins may have missed. So its difference from parallel spins may not be a coupling of the spins, and the order is in doubt.", "In its magnetic order, a distortion strains the crystal by up to 0.2%, which is averaged out in the structure that is given.", "The electrons with a U may settle in several states, and this is the lowest that a search found in this cell.", "The crystal has moments on Ru, which has no U, and in our tests on such compounds the gap in r²SCAN+U was typically a third of HSE06's.", "The ground state leaves out spin–orbit coupling, which is strong on Ru, and can change or remove the moments, and with them the order and any gap."]}}